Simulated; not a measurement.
{"formula": "C5H9Cl5MoNO2", "space_group": "P2_1", "property": "surface energy and band edges", "of": {"face": "(0 1 0)", "terminations": ["2 H (out of OH2), with CH at 0.26 Å, Cl at 0.38 Å, HCl at 0.50 Å, CO at 0.98 Å, C at 1.08 Å, HCl at 1.17 Å, C at 1.31 Å, 2 H at 1.70 Å, MoCl at 1.92 Å, H at 2.25 Å, CNHCl at 2.36 Å and OH2 at 3.29 Å beneath it as cut", "O (out of OH2), with CNHCl at 0.98 Å beneath it as cut"]}, "method": {"name": "r²SCAN+rVV10 on a slab", "program": "dft"}, "notes": ["The cut isn't flat, but goes round some atoms.", "The slab's two sides differ, so its energy and stress are their means, and any pair of numbers is in the order of the terminations.", "The slab is bare and stoichiometric. A learned potential (PET-OMat) chose its cut.", "The remaining notes are on the crystal's structure and ground state.", "Without a U, the gap in r²SCAN+rVV10 of a compound with moments on an open d shell can be several times too narrow.", "r²SCAN+rVV10 can choose the wrong magnetic order, or give one to a crystal that really has none."], "caution": "Some of these results are doubtful; see the notes after them.", "values": {"mean_surface_energy_J_per_m2": null, "ionisation_energy_eV": null, "electron_affinity_eV": null}, "structure": {"cell": {"a": 7.994, "b": 6.532, "c": 11.443, "beta": 96.25}, "sites": [["N", "2a", 0.1427, 0.0051, 0.2106], ["H", "2a", 0.0391, 0.8751, 0.6475], ["H", "2a", 0.049, 0.298, 0.1606], ["H", "2a", 0.0664, 0.6129, 0.6161], ["H", "2a", 0.0853, 0.8644, 0.1987], ["H", "2a", 0.1085, 0.6071, 0.8304], ["H", "2a", 0.2146, 0.0245, 0.142], ["H", "2a", 0.2176, 0.1918, 0.4831], ["H", "2a", 0.2667, 0.3353, 0.3604], ["H", "2a", 0.3849, 0.0113, 0.3103], ["Mo", "2a", 0.3825, 0.0802, 0.8563], ["C", "2a", 0.009, 0.1696, 0.2114], ["C", "2a", 0.01, 0.222, 0.3407], ["C", "2a", 0.1955, 0.2045, 0.3878], ["C", "2a", 0.2162, 0.8246, 0.3968], ["C", "2a", 0.2529, 0.011, 0.3262], ["O", "2a", 0.0949, 0.7187, 0.3805], ["O", "2a", 0.3223, 0.8577, 0.7979], ["Cl", "2a", 0.1294, 0.1899, 0.9296], ["Cl", "2a", 0.3239, 0.3108, 0.7009], ["Cl", "2a", 0.3311, 0.5714, 0.1784], ["Cl", "2a", 0.3705, 0.7875, 0.5178], ["Cl", "2a", 0.478, 1.0057, 0.0559]], "relaxed_in": "r²SCAN+rVV10", "starting_structure": "a measured one from the Crystallography Open Database", "slab": {"atoms": 138, "thickness_A": 19.6, "surface_cell": {"a": 7.99, "b": 11.44, "gamma": 96.2}}}, "ground_state": {"method": "r²SCAN+rVV10", "program": "dft", "energy_above_hull_meV_per_atom": 144, "magnetic_order": "ferromagnetic", "kind_of_order_is_decided_in_this_method": false}, "notes_on_the_results": {"notes": ["As cut, the slab has an electric field inside, from a polar cut or from charge that passes between its sides, and it wasn't relaxed. Another termination of this face needn't have one. Such a field tilts a slab's levels, and makes its energy depend on its thickness. So its figures are unreliable, and none is given as a value.", "The cut breaks 1.1 C–C (1.51 Å) and 1.1 N–H (1.03 Å) bonds per nm², besides 1.1 Mo–Cl (3.12 Å) contacts, for the two new faces together.", "The remaining notes are on the crystal's structure and ground state.", "The magnetic order is undecided, since the lowest states are too close to rank with confidence."], "on_the_method": {"known_error": "None applies, since it gives no value."}}, "run_times": {"this_property": ["The learned potential PET-OMat, first guess at the structure, which DFT may not use (46 atoms): 18 s on 4 vCPUs (Intel Xeon).", "The learned potential PET-OMat, screening and relaxations of candidate slabs, 6 runs: from 8 s (at most 96 atoms) to 9.9 min (at most 200 atoms, 6 faces) on 16 vCPUs, summing to 34 min.", "r²SCAN+rVV10 relaxation in a fixed cell, 4 runs (spin-polarised, cell with vacuum): from 30 s (46 atoms, 9 k-points, 10 steps) to 2.2 min (92 atoms, 9 k-points, 7 steps) on 16 vCPUs, summing to 6.2 min.", "r²SCAN+rVV10 single point, 13 runs (spin-polarised): from 12 s (46 atoms, 4 k-points, cell with vacuum) to 3.4 min (138 atoms, 8 k-points, cell with vacuum) on 16 vCPUs, summing to 14 min.", "r²SCAN+rVV10 single point with band energies, 3 runs (spin-polarised): from 9 s (46 atoms, 18 k-points, bands at 1 k-point) to 4.9 min (138 atoms, 8 k-points, bands at 14 k-points, cell with vacuum) on 16 vCPUs, summing to 6.0 min.", "HSE06 single point with band energies (46 atoms, 18 k-points, bands at 3 k-points, spin-polarised): 1.8 min on 32 vCPUs (Intel Xeon).", "HSE06 single point, 2 runs (4 k-points, spin-polarised, cell with vacuum): 91 s (92 atoms) and 93 s (46 atoms) on 16 vCPUs.", "Together these used 18 vCPU-hours.", "These runs were for 5 cuts of its faces together."]}}